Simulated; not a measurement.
{"formula": "FrPd2F5", "space_group": "Imma", "property": "relaxed structure and formation energy", "method": {"name": "r²SCAN", "program": "dft", "known_error": "On oxides and halides in our tests, it missed measured formation enthalpies by 0.07 eV per atom and volumes by 1% on average."}, "notes": ["A learned potential took the relaxation's first steps, and DFT finished it. No distortion of lower symmetry was looked for, except any that an order of spins or orbitals brings, so the crystal may be unstable against one.", "The values with spin–orbit coupling rest on a further run, with no atom moved and the spins started along c. All the others leave it out.", "The hull is built from a list of measured and predicted phases of these elements, in the same method. Most of those were relaxed by a learned potential and then loosely by DFT, which in a few left the potential's cell as it was.", "A label such as Pd1 counts that element's sites, in the structure's order.", "Our list of phases has no other structure of this formula, so none was compared.", "Nearly all the compounds of Fr from which the hull is built are copies of like elements' compounds, so a missing competing phase is likelier than usual.", "Francium has no stable isotope, so this crystal is radioactive.", "r²SCAN can choose the wrong magnetic order, or give one to a crystal that really has none."], "caution": "Some of these results are doubtful; see the notes after them.", "structure": {"cell": {"a": 6.586, "b": 7.98, "c": 10.771}, "sites": [["Fr", "4e", 0, 0.25, 0.6137], ["Pd", "4a", 0, 0, 0], ["Pd", "4c", 0.25, 0.25, 0.25], ["F", "4e", 0, 0.25, 0.9206], ["F", "16j", 0.248, 0.0744, 0.121]], "relaxed_in": "r²SCAN", "before_relaxation": {"source": "a guess, made by putting other elements into another crystal's structure, with its cell estimated from like compounds, by learned potentials and a fit to DFT's volumes", "space_group": "Imma", "cell": {"a": 6.196, "b": 8.189, "c": 11.272}, "sites": [["Fr", "4e", 0, 0.25, 0.5928], ["Pd", "4a", 0, 0, 0], ["Pd", "4c", 0.25, 0.25, 0.25], ["F", "4e", 0, 0.25, 0.9432], ["F", "16j", 0.2442, 0.0728, 0.123]]}}, "values": {"formation_energy_eV_per_atom": -1.856, "energy_above_hull_meV_per_atom": 0, "band_gap_eV": 0.99, "gap_is_direct": false, "least_direct_gap_eV": 1.06, "density_g_per_cm3": 6.23, "volume_Å3_per_atom": 17.69, "magnetic_order": "antiferromagnetic", "kind_of_order_is_decided_in_this_method": true, "net_moment_μB_per_formula_unit": 0.0, "formation_energy_with_spin_orbit_eV_per_atom": -1.858, "band_gap_with_spin_orbit_eV": 0.97, "dimensions_of_bonding": 3, "is_polar": false, "nearest_neighbours_Å": {"Pd–F": 1.97, "Fr–F": 3.08}, "neighbours": {"Fr": "11 F (4 at 3.08, 3 at 3.31 and 4 at 3.33 Å)", "Pd1": "6 F at 2.17 Å [PdF₆ octahedron, angles 82 to 98°]", "Pd2": "4 F at 1.97 Å [PdF₄ square]", "F1": "2 Pd at 2.17 Å (134° apart) and 3 Fr at 3.31 Å", "F2": "2 Pd at 1.97 and 2.17 Å (128° apart) and 2 Fr at 3.08 and 3.33 Å"}, "shortest_distances_of_other_pairs_Å": {"Pd–Pd": 3.29}, "lowest_mixture_of_other_formulas": [{"formula": "Fr2PdF6", "space_group": "Fm-3m", "share_of_atoms": 0.562, "formation_energy_eV_per_atom": -2.32, "structure_is_by_analogy": true}, {"formula": "PdF2", "space_group": "Pa-3", "share_of_atoms": 0.375, "formation_energy_eV_per_atom": -1.412, "structure_is_from": "the Materials Project"}, {"formula": "Pd", "share_of_atoms": 0.062}], "energy_above_that_mixture_meV_per_atom": -22}, "notes_on_the_results": {"notes": ["Through its 6 F, Pd1 shares corners with 6 Pd (Pd–F–Pd 128 to 134°). Through its 4 F, Pd2 shares corners with 4 Pd (Pd–F–Pd 128°). That count leaves out Fr.", "The formation energy is relative to bcc Fr (a calculated form, as the solid has never been made), fcc Pd (ferromagnetic in r²SCAN, unlike the real metal; the moments lower that metal by about 10 meV per Pd atom) and F₂ molecules.", "The PdF₂ in the mixture lies 2 meV per atom below its usual form, which is in space group P4_2/mnm (COD 2310524).", "The band gap is indirect, from Γ to a point near k = (0.4, 0.32, 0.74). The least direct gap lies at Γ. Here k is in the reciprocal axes of the conventional cell.", "Without a U, the gap in r²SCAN of a compound with moments on an open d shell can be several times too narrow."]}, "run_times": {"relaxation_and_ground_state": ["The learned potential PET-MAD, first guess at the structure, which DFT may not use (16 atoms): 13 s on 4 vCPUs (AMD EPYC).", "r²SCAN single point, 6 runs (16 atoms): from 12 s (48 k-points, light settings) to 1.8 min (32 k-points, spin-polarised) on 4 vCPUs (Intel Xeon), summing to 5.1 min.", "r²SCAN single point, 9 runs (spin-polarised): from 25 s (32 atoms, 24 k-points, light settings) to 58 s (64 atoms, 12 k-points, light settings) on 16 vCPUs (Intel Xeon), summing to 5.0 min.", "r²SCAN relaxation, 3 runs (16 atoms, spin-polarised): from 32 s (72 k-points, 2 steps) to 2.5 min (144 k-points, 9 steps) on 16 vCPUs (Intel Xeon), summing to 3.8 min.", "r²SCAN single point with band energies, 4 runs (16 atoms, spin-polarised): from 24 s (48 k-points, bands at 14 k-points) to 69 s (144 k-points, bands at 135 k-points) on 16 vCPUs (Intel Xeon), summing to 3.2 min.", "r²SCAN+SOC single point with band energies (16 atoms, 48 k-points, bands at 14 k-points): 97 s on 16 vCPUs (Intel Xeon).", "Together these used 4.0 vCPU-hours."]}}